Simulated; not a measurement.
{"formula": "Ba2Mn(BO3)2", "space_group": "C2/m", "property": "dielectric response", "method": {"name": "r²SCAN+U (U = 1.7 eV on Mn) finite displacements for the vibrations and the Born charges, by forces and Berry phases, and HSE06 perturbation theory for the electronic permittivity, at 0 K, in its magnetic order and averaged over that order's domains", "program": "dft", "known_error": "In our tests of this method on magnetic insulators in which HSE06 gave a value, most of them with a U, the electronic permittivity was typically 5% from the measured one (12 crystals, whose mean errors reached 10%), and the static one typically 7% (15, many measured at room temperature, whose mean errors reached 21%)."}, "notes": ["Perturbation theory here doesn't take r²SCAN with spin, so the electronic permittivity is HSE06's, on the same structure.", "The indices and the reflectance, at normal incidence, hold well below the gap and above the vibrations, and the polarisability is by Clausius and Mossotti's relation. A single permittivity is a mean over directions, and the single index and the reflectance follow from the mean electronic permittivity. The principal indices are listed lowest first, and the birefringence is their spread.", "Tensors have x along a and y in the plane of a and b, and a Born tensor is that of the atom at its site's listed position, with a row for each direction of the field. An element's sites are numbered in the structure's order.", "The listed frequencies are harmonic, at Γ and transverse, with each degenerate set given once. Stability away from Γ wasn't calculated.", "The remaining notes are on the crystal's structure and ground state.", "In our tests on oxides of divalent Mn or Ni, the gap in r²SCAN with a U was mostly too narrow, by up to 1.8 eV.", "r²SCAN+U can choose the wrong magnetic order, or give one to a crystal that really has none."], "values": {"static_permittivity": 12.5, "electronic_permittivity": 3.3, "ionic_permittivity": 9.18, "refractive_index": 1.82, "principal_refractive_indices": [1.745, 1.851, 1.852], "birefringence": 0.108, "reflectance_below_the_gap": 0.084, "electronic_polarisability_Å3_per_formula_unit": 14.8, "static_permittivity_tensor": [[12.7, 0, 0.2], [0, 11.2, 0], [0.2, 0, 13.5]], "electronic_permittivity_tensor": [[3.42, 0, 0.05], [0, 3.43, 0], [0.05, 0, 3.05]], "born_charges_e": [{"site": "Ba", "mean": 2.77, "tensor": [[2.94, 0, 0.04], [0, 2.9, 0], [0.02, 0, 2.46]]}, {"site": "Mn", "mean": 2.48, "tensor": [[2.58, 0, -0.08], [0, 2.48, 0], [-0.02, 0, 2.37]]}, {"site": "B", "mean": 2.03, "tensor": [[2.71, 0, 0.42], [0, 2.82, 0], [0.39, 0, 0.57]]}, {"site": "O1", "mean": -1.99, "tensor": [[-2.71, 0, -0.36], [0, -1.86, 0], [-0.32, 0, -1.39]]}, {"site": "O2", "mean": -2.02, "tensor": [[-2.12, 0.32, -0.03], [0.33, -2.55, 0], [-0.04, 0.02, -1.41]]}], "infrared_active_frequencies_cm-1": [116, 154, 156, 186, 215, 219, 237, 258, 293, 567, 585, 736, 914, 1203, 1219], "permittivity_that_each_adds": [2.77, 0.52, 0.02, 2.17, 1.23, 0.57, 0.23, 0.75, 0.39, 0.01, 0.02, 0.06, 0.0, 0.22, 0.21], "other_optical_frequencies_cm-1": [66, 79, 103, 155, 170, 208, 232, 233, 299, 568, 575, 773, 924, 1175, 1203], "highest_polar_longitudinal_frequency_cm-1": 1333}, "structure": {"cell": {"a": 9.514, "b": 5.352, "c": 6.391, "beta": 118.4}, "sites": [["Ba", "4i", 0.215, 0, 0.6805], ["Mn", "2a", 0, 0, 0], ["B", "4i", 0.4284, 0, 0.2355], ["O", "4i", 0.271, 0, 0.1888], ["O", "8j", 0.0078, 0.2764, 0.2555]], "relaxed_in": "r²SCAN+U (U = 1.7 eV on Mn)", "starting_structure": "a calculated one from the Open Quantum Materials Database"}, "ground_state": {"method": "r²SCAN+U", "program": "dft", "energy_above_hull_meV_per_atom": 0, "magnetic_order": "antiferromagnetic"}, "notes_on_the_results": {"notes": ["Of the 9.18 that the ions add to the mean permittivity, 2.77 comes from the vibration at 116 cm⁻¹ (kinetic energy 45% O and 37% Ba), 2.17 from that at 186 cm⁻¹ (70% O, 11% Mn and 11% Ba) and 1.23 from that at 215 cm⁻¹ (67% O and 28% Mn). The polar vibrations' mean frequency, weighted by what each adds and taken over inverse squares, is 162 cm⁻¹.", "The lowest optical vibration's kinetic energy is 64% Ba and 32% O, and the highest one's 76% B and 24% O.", "The structure's symmetry forbids piezoelectricity.", "For comparison, the crystal was relaxed again and calculated wholly in PBEsol, with a U of 3.9 eV on Mn. Its volume there is 1.7% smaller. Its gap on the k-mesh is then 4.01 eV. That gives a mean electronic permittivity of 3.69 and a static one of 13.4, with the lowest vibration at 72 cm⁻¹. That relaxation, and any run in PBEsol with phonons or Berry phases, count in this record's times, but not in its values."]}, "run_times": {"this_property": ["r²SCAN+U finite-difference Γ-point phonons with their ground state (22 atoms, 36 k-points, spin-polarised): 3.2 min on 16 vCPUs (AMD EPYC).", "r²SCAN+U single point with Berry-phase polarisation, 34 runs (22 atoms, 60 k-points, spin-polarised): 12 to 32 s each on 16 vCPUs, summing to 11 min.", "HSE06 single point (22 atoms, 12 k-points, spin-polarised): 22 s on 16 vCPUs (AMD EPYC).", "HSE06 DFPT permittivity and Born charges with their ground state (22 atoms, 12 k-points, further k-points of its own for the field's response, spin-polarised): 3.9 min on 16 vCPUs (AMD EPYC).", "PBEsol+U single point (22 atoms, 36 k-points, spin-polarised): 13 s on 4 vCPUs (AMD EPYC).", "PBEsol+U single point (22 atoms, 144 k-points, spin-polarised): 11 s on 16 vCPUs (AMD EPYC).", "PBEsol+U relaxation (22 atoms, 36 k-points, spin-polarised, 7 steps): 15 s on 16 vCPUs (AMD EPYC).", "PBEsol+U single point with band energies, 2 runs (22 atoms, 144 k-points, spin-polarised): 23 s (bands at 22 k-points) and 29 s (bands at 146 k-points) on 16 vCPUs (AMD EPYC).", "PBEsol+U DFPT Γ-point phonons, permittivity and Born charges with their ground state (22 atoms, 36 k-points, further k-points of its own for the field's response, spin-polarised): 59 s on 16 vCPUs (AMD EPYC).", "Together these used 5.4 vCPU-hours."]}}